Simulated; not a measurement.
{"material": "amorphous Si₀.₈Zr₀.₂O₁.₄₅N₀.₃₆ on 4H-SiC", "family": "amorphous insulators on GaN and silicon carbide", "design": {"channel": "4H-SiC", "host": "Si", "guest": "Zr", "share": 0.2, "nitrogen": 0.2}, "what": "one periodic stack of amorphous Si₀.₈Zr₀.₂O₁.₄₅N₀.₃₆ and 4H-SiC(0001), with two interfaces", "formula": "Zr8C120H24N16O66Si151", "method": "Quenched from the melt with the learned potential PET-MAD, and partly relaxed in r²SCAN with the channel's inner planes held. The barriers use this stack's line-up, HSE06 edges for the channel, and dielectric-dependent PBE0 edges for the vibrating glass. The channel is two mirrored halves, whose backs are capped with hydrogen and face each other across a gap.", "check_against_measurements": {"summary": "Barriers for holes were compared with 18 photoemission values from three groups, mostly of simple oxides on GaN. A change of insulator within one group's values was 0.63 eV off, against 1.03 eV for predicting no change, but among the metal oxides alone it was hardly better than predicting no change. Barriers for electrons failed the same check (1.6 eV off, no better than no change), and oxynitrides, the interface's own dipole and the other properties are unchecked.", "properties": {"barrier for holes": {"bar": "missed, with an error in a change of 0.63 eV, where 0.5 was allowed and predicting no change gives 1.03", "least_change_taken_as_resolved": "0.65 eV"}}, "failed": {"barrier for electrons": "an error in a change of 1.63 eV, against a bar of 0.50 and 1.60 for predicting no change"}}, "known_limit": "Against 12 measured cases on GaN and SiC, ten of this method's conduction edges were within about 0.8 eV, as often high as low. MgO's was about 3 eV too low, and that of an oxide of Al and Ti 1.5 eV too high. So a change in the barrier for electrons between insulators was no better than predicting none.", "caveats": ["By our own rule, a cell is partly crystallised if its cations' strongest Bragg peak is over half a perfect crystal's. Glassy ones have 0.15 to 0.4 of it, and some lie between.", "The hybrid's gaps of these glasses can miss those of real films by about 2 eV either way. Silica's is 9.9 eV against a measured 8.9 (Afanas'ev and Stesmans, 2000), and MgO's barriers on GaN are 2.3 eV for holes and 0.1 for electrons, against a measured 1.2 and 2.8 (Supardan and colleagues, 2019)."], "against_photoemission": "This very pair wasn't compared. In the check's SiO₂ on 4H-SiC, the insulator's conduction edge over the channel's valence edge is 0.13 eV above one group's measured value, and the barrier for holes is 0.88 eV above one group's measured value. Nitrogen moves the valence edge, and this design may miss by another amount.", "quench_ps": 13.8, "partly_crystallised": false, "strongest_bragg_peak_of_the_cations": 0.247, "barriers_ev": {"electrons": 1.649, "holes": 1.993}, "r2scan_gap_at_one_k_point_ev": 3.004, "largest_force_left_ev_angstrom": 0.052, "structure_from_learned_potential": {"lattice_angstrom": [[9.228, 5.328, 0.0], [-9.228, 5.328, 0.0], [0.0, 0.0, 45.595]], "sites_fractional": [["Si", 0.0024, 0.5022, 0.6028], ["Si", 0.1708, 0.8338, 0.5988], ["Si", 0.9985, 0.9972, 0.5992], ["Si", 0.1678, 0.3302, 0.6035], ["Si", 0.3337, 0.6664, 0.6012], ["Si", 0.3301, 0.1652, 0.6008], ["Si", 0.5046, 0.5067, 0.6015], ["Si", 0.6624, 0.834, 0.6006], ["Si", 0.4999, 0.0032, 0.5999], ["Si", 0.6599, 0.3348, 0.6043], ["Si", 0.8334, 0.6719, 0.5997], ["Si", 0.8331, 0.1667, 0.6013], ["C", 0.1677, 0.6649, 0.5869], ["C", 0.3344, 0.0025, 0.5861], ["C", 0.1647, 0.1653, 0.5873], ["C", 0.3333, 0.4992, 0.5884], ["C", 0.4978, 0.835, 0.587], ["C", 0.4985, 0.3362, 0.5878], ["C", 0.6675, 0.6709, 0.5861], ["C", 0.8313, 0.999, 0.5872], ["C", 0.6678, 0.1719, 0.5883], ["C", 0.8312, 0.5, 0.5898], ["C", 0.0022, 0.8337, 0.5861], ["C", 0.0022, 0.3346, 0.5889], ["Si", 0.167, 0.6657, 0.5457], ["Si", 0.3337, 0.0008, 0.5453], ["Si", 0.1666, 0.1669, 0.5458], ["Si", 0.3329, 0.4993, 0.5464], ["Si", 0.4993, 0.8335, 0.5457], ["Si", 0.5, 0.3341, 0.5463], ["Si", 0.6665, 0.6673, 0.5454], ["Si", 0.8326, 0.9996, 0.5457], ["Si", 0.667, 0.1686, 0.5463], ["Si", 0.8322, 0.499, 0.5468], ["Si", 0.0004, 0.8334, 0.5451], ["Si", 0.0009, 0.3339, 0.5467], ["C", 0.1667, 0.5, 0.5321], ["C", 0.3333, 0.8333, 0.5321], ["C", 0.1667, 1.0, 0.5321], ["C", 0.3333, 0.3333, 0.5321], ["C", 0.5, 0.6667, 0.5321], ["C", 0.5, 0.1667, 0.5321], ["C", 0.6667, 0.5, 0.5321], ["C", 0.8333, 0.8333, 0.5321], ["C", 0.6667, 1.0, 0.5321], ["C", 0.8333, 0.3333, 0.5321], ["C", 0.0, 0.6667, 0.5321], ["C", 0.0, 0.1667, 0.5321], ["Si", 0.1667, 0.5, 0.4906], ["Si", 0.3333, 0.8333, 0.4906], ["Si", 0.1667, 1.0, 0.4906], ["Si", 0.3333, 0.3333, 0.4906], ["Si", 0.5, 0.6667, 0.4906], ["Si", 0.5, 0.1667, 0.4906], ["Si", 0.6667, 0.5, 0.4906], ["Si", 0.8333, 0.8333, 0.4906], ["Si", 0.6667, 1.0, 0.4906], ["Si", 0.8333, 0.3333, 0.4906], ["Si", 0.0, 0.6667, 0.4906], ["Si", 0.0, 0.1667, 0.4906], ["C", 0.1667, 0.6667, 0.4768], ["C", 0.3333, 0.0, 0.4768], ["C", 0.1667, 0.1667, 0.4768], ["C", 0.3333, 0.5, 0.4768], ["C", 0.5, 0.8333, 0.4768], ["C", 0.5, 0.3333, 0.4768], ["C", 0.6667, 0.6667, 0.4768], ["C", 0.8333, 0.0, 0.4768], ["C", 0.6667, 0.1667, 0.4768], ["C", 0.8333, 0.5, 0.4768], ["C", 0.0, 0.8333, 0.4768], ["C", 0.0, 0.3333, 0.4768], ["Si", 0.1667, 0.6667, 0.4354], ["Si", 0.3333, 0.0, 0.4354], ["Si", 0.1667, 0.1667, 0.4354], ["Si", 0.3333, 0.5, 0.4354], ["Si", 0.5, 0.8333, 0.4354], ["Si", 0.5, 0.3333, 0.4354], ["Si", 0.6667, 0.6667, 0.4354], ["Si", 0.8333, 0.0, 0.4354], ["Si", 0.6667, 0.1667, 0.4354], ["Si", 0.8333, 0.5, 0.4354], ["Si", 0.0, 0.8333, 0.4354], ["Si", 0.0, 0.3333, 0.4354], ["C", 1.0, 0.5, 0.4217], ["C", 0.1667, 0.8333, 0.4217], ["C", 0.0, 0.0, 0.4217], ["C", 0.1667, 0.3333, 0.4217], ["C", 0.3333, 0.6667, 0.4217], ["C", 0.3333, 0.1667, 0.4217], ["C", 0.5, 0.5, 0.4217], ["C", 0.6667, 0.8333, 0.4217], ["C", 0.5, 1.0, 0.4217], ["C", 0.6667, 0.3333, 0.4217], ["C", 0.8333, 0.6667, 0.4217], ["C", 0.8333, 0.1667, 0.4217], ["Si", 1.0, 0.5, 0.3801], ["Si", 0.1667, 0.8333, 0.3801], ["Si", 0.0, 0.0, 0.3801], ["Si", 0.1667, 0.3333, 0.3801], ["Si", 0.3333, 0.6667, 0.3801], ["Si", 0.3333, 0.1667, 0.3801], ["Si", 0.5, 0.5, 0.3801], ["Si", 0.6667, 0.8333, 0.3801], ["Si", 0.5, 1.0, 0.3801], ["Si", 0.6667, 0.3333, 0.3801], ["Si", 0.8333, 0.6667, 0.3801], ["Si", 0.8333, 0.1667, 0.3801], ["C", 0.1667, 0.6667, 0.3663], ["C", 0.3333, 0.0, 0.3663], ["C", 0.1667, 0.1667, 0.3663], ["C", 0.3333, 0.5, 0.3663], ["C", 0.5, 0.8333, 0.3663], ["C", 0.5, 0.3333, 0.3663], ["C", 0.6667, 0.6667, 0.3663], ["C", 0.8333, 0.0, 0.3663], ["C", 0.6667, 0.1667, 0.3663], ["C", 0.8333, 0.5, 0.3663], ["C", 0.0, 0.8333, 0.3663], ["C", 0.0, 0.3333, 0.3663], ["H", 0.1667, 0.6667, 0.3428], ["H", 0.3333, 0.0, 0.3428], ["H", 0.1667, 0.1667, 0.3428], ["H", 0.3333, 0.5, 0.3428], ["H", 0.5, 0.8333, 0.3428], ["H", 0.5, 0.3333, 0.3428], ["H", 0.6667, 0.6667, 0.3428], ["H", 0.8333, 0.0, 0.3428], ["H", 0.6667, 0.1667, 0.3428], ["H", 0.8333, 0.5, 0.3428], ["H", 0.0, 0.8333, 0.3428], ["H", 0.0, 0.3333, 0.3428], ["Si", 1.0, 0.5034, 0.9993], ["Si", 0.1675, 0.8357, 0.0004], ["Si", 0.9973, 0.0034, 0.0007], ["Si", 0.1616, 0.3402, 0.9963], ["Si", 0.3373, 0.6715, 1.0], ["Si", 0.3305, 0.1624, 0.9998], ["Si", 0.5006, 0.502, 0.0012], ["Si", 0.6677, 0.8415, 0.0019], ["Si", 0.4962, 0.0003, 0.0008], ["Si", 0.6585, 0.3344, 0.9987], ["Si", 0.8306, 0.6706, 0.9996], ["Si", 0.8334, 0.1717, 0.0025], ["C", 0.167, 0.6685, 0.0131], ["C", 0.3312, 0.9999, 0.0155], ["C", 0.1661, 0.172, 0.0116], ["C", 0.3315, 0.5009, 0.0131], ["C", 0.4999, 0.8369, 0.0146], ["C", 0.4955, 0.3325, 0.0139], ["C", 0.6663, 0.6711, 0.014], ["C", 0.8341, 0.0049, 0.0161], ["C", 0.6639, 0.17, 0.013], ["C", 0.8302, 0.5015, 0.012], ["C", 0.9992, 0.8354, 0.013], ["C", 1.0, 0.3385, 0.0139], ["Si", 0.1669, 0.6669, 0.0549], ["Si", 0.3328, 0.9998, 0.0559], ["Si", 0.1668, 0.1684, 0.0543], ["Si", 0.3323, 0.4994, 0.0547], ["Si", 0.4997, 0.8338, 0.0556], ["Si", 0.499, 0.3327, 0.0553], ["Si", 0.6668, 0.6675, 0.0554], ["Si", 0.8337, 0.0008, 0.0563], ["Si", 0.6658, 0.1674, 0.0551], ["Si", 0.8326, 0.5, 0.0545], ["Si", 0.9999, 0.8337, 0.055], ["Si", 0.0009, 0.3346, 0.0552], ["C", 0.1667, 0.5, 0.0689], ["C", 0.3333, 0.8333, 0.0689], ["C", 0.1667, 1.0, 0.0689], ["C", 0.3333, 0.3333, 0.0689], ["C", 0.5, 0.6667, 0.0689], ["C", 0.5, 0.1667, 0.0689], ["C", 0.6667, 0.5, 0.0689], ["C", 0.8333, 0.8333, 0.0689], ["C", 0.6667, 1.0, 0.0689], ["C", 0.8333, 0.3333, 0.0689], ["C", 0.0, 0.6667, 0.0689], ["C", 0.0, 0.1667, 0.0689], ["Si", 0.1667, 0.5, 0.1104], ["Si", 0.3333, 0.8333, 0.1104], ["Si", 0.1667, 1.0, 0.1104], ["Si", 0.3333, 0.3333, 0.1104], ["Si", 0.5, 0.6667, 0.1104], ["Si", 0.5, 0.1667, 0.1104], ["Si", 0.6667, 0.5, 0.1104], ["Si", 0.8333, 0.8333, 0.1104], ["Si", 0.6667, 1.0, 0.1104], ["Si", 0.8333, 0.3333, 0.1104], ["Si", 0.0, 0.6667, 0.1104], ["Si", 0.0, 0.1667, 0.1104], ["C", 0.1667, 0.6667, 0.1243], ["C", 0.3333, 0.0, 0.1243], ["C", 0.1667, 0.1667, 0.1243], ["C", 0.3333, 0.5, 0.1243], ["C", 0.5, 0.8333, 0.1243], ["C", 0.5, 0.3333, 0.1243], ["C", 0.6667, 0.6667, 0.1243], ["C", 0.8333, 0.0, 0.1243], ["C", 0.6667, 0.1667, 0.1243], ["C", 0.8333, 0.5, 0.1243], ["C", 0.0, 0.8333, 0.1243], ["C", 0.0, 0.3333, 0.1243], ["Si", 0.1667, 0.6667, 0.1657], ["Si", 0.3333, 0.0, 0.1657], ["Si", 0.1667, 0.1667, 0.1657], ["Si", 0.3333, 0.5, 0.1657], ["Si", 0.5, 0.8333, 0.1657], ["Si", 0.5, 0.3333, 0.1657], ["Si", 0.6667, 0.6667, 0.1657], ["Si", 0.8333, 0.0, 0.1657], ["Si", 0.6667, 0.1667, 0.1657], ["Si", 0.8333, 0.5, 0.1657], ["Si", 0.0, 0.8333, 0.1657], ["Si", 0.0, 0.3333, 0.1657], ["C", 1.0, 0.5, 0.1794], ["C", 0.1667, 0.8333, 0.1794], ["C", 0.0, 0.0, 0.1794], ["C", 0.1667, 0.3333, 0.1794], ["C", 0.3333, 0.6667, 0.1794], ["C", 0.3333, 0.1667, 0.1794], ["C", 0.5, 0.5, 0.1794], ["C", 0.6667, 0.8333, 0.1794], ["C", 0.5, 1.0, 0.1794], ["C", 0.6667, 0.3333, 0.1794], ["C", 0.8333, 0.6667, 0.1794], ["C", 0.8333, 0.1667, 0.1794], ["Si", 1.0, 0.5, 0.2209], ["Si", 0.1667, 0.8333, 0.2209], ["Si", 0.0, 0.0, 0.2209], ["Si", 0.1667, 0.3333, 0.2209], ["Si", 0.3333, 0.6667, 0.2209], ["Si", 0.3333, 0.1667, 0.2209], ["Si", 0.5, 0.5, 0.2209], ["Si", 0.6667, 0.8333, 0.2209], ["Si", 0.5, 1.0, 0.2209], ["Si", 0.6667, 0.3333, 0.2209], ["Si", 0.8333, 0.6667, 0.2209], ["Si", 0.8333, 0.1667, 0.2209], ["C", 0.1667, 0.6667, 0.2347], ["C", 0.3333, 0.0, 0.2347], ["C", 0.1667, 0.1667, 0.2347], ["C", 0.3333, 0.5, 0.2347], ["C", 0.5, 0.8333, 0.2347], ["C", 0.5, 0.3333, 0.2347], ["C", 0.6667, 0.6667, 0.2347], ["C", 0.8333, 0.0, 0.2347], ["C", 0.6667, 0.1667, 0.2347], ["C", 0.8333, 0.5, 0.2347], ["C", 0.0, 0.8333, 0.2347], ["C", 0.0, 0.3333, 0.2347], ["H", 0.1667, 0.6667, 0.2582], ["H", 0.3333, 0.0, 0.2582], ["H", 0.1667, 0.1667, 0.2582], ["H", 0.3333, 0.5, 0.2582], ["H", 0.5, 0.8333, 0.2582], ["H", 0.5, 0.3333, 0.2582], ["H", 0.6667, 0.6667, 0.2582], ["H", 0.8333, 0.0, 0.2582], ["H", 0.6667, 0.1667, 0.2582], ["H", 0.8333, 0.5, 0.2582], ["H", 0.0, 0.8333, 0.2582], ["H", 0.0, 0.3333, 0.2582], ["O", 0.0034, 0.5049, 0.9633], ["Si", 0.3317, 0.9855, 0.9497], ["O", 0.234, 0.7126, 0.816], ["O", 0.846, 0.7099, 0.7252], ["N", 0.332, 0.1561, 0.6387], ["O", 0.7149, 0.5248, 0.6847], ["O", 0.7383, 0.3237, 0.7915], ["O", 0.6877, 0.8764, 0.9666], ["O", 0.5348, 0.0631, 0.8663], ["O", 0.0222, 0.9007, 0.8517], ["O", 0.3486, 0.9303, 0.7768], ["N", 0.1558, 0.368, 0.9585], ["Si", 0.4546, 0.1068, 0.8911], ["Si", 0.7908, 0.6687, 0.9296], ["Zr", 0.1191, 0.875, 0.8888], ["N", 0.0605, 0.6627, 0.8688], ["O", 0.8275, 0.0277, 0.9191], ["O", 0.6966, 0.5006, 0.9175], ["Si", 0.1531, 0.0885, 0.7202], ["Si", 0.5166, 0.0005, 0.765], ["O", 0.8486, 0.5942, 0.8019], ["Si", 0.1467, 0.3102, 0.7631], ["N", 0.6195, 0.3215, 0.643], ["Zr", 0.2066, 0.6282, 0.776], ["O", 0.4757, 0.9941, 0.9651], ["O", 0.7032, 0.7458, 0.9185], ["Si", 0.1989, 0.6696, 0.8497], ["Si", 0.2664, 0.2097, 0.8982], ["Si", 0.5761, 0.4412, 0.6627], ["N", 0.6327, 0.9699, 0.7836], ["Zr", 0.9835, 0.1657, 0.6656], ["O", 0.5837, 0.2355, 0.91], ["Si", 0.9795, 0.3921, 0.7211], ["O", 0.1297, 0.0576, 0.9075], ["O", 0.9369, 0.7238, 0.9104], ["O", 0.1182, 0.7286, 0.7568], ["O", 0.9542, 0.5296, 0.7083], ["O", 0.6312, 0.3322, 0.9631], ["O", 0.0133, 0.7949, 0.6783], ["Si", 0.3645, 0.966, 0.7077], ["O", 0.2062, 0.3091, 0.8843], ["N", 0.4181, 0.3685, 0.6839], ["N", 0.2485, 0.9987, 0.729], ["N", 0.6935, 0.8472, 0.7351], ["Si", 0.5012, 0.8975, 0.8664], ["O", 0.7959, 0.9082, 0.869], ["O", 0.716, 0.4388, 0.7399], ["O", 0.2224, 0.2444, 0.7404], ["N", 0.5275, 0.5383, 0.6392], ["O", 0.5608, 0.852, 0.8388], ["Si", 0.7151, 0.3054, 0.7568], ["Si", 0.8525, 0.8329, 0.8467], ["O", 0.8413, 0.1651, 0.9665], ["Si", 0.2567, 0.4797, 0.8847], ["O", 0.1849, 0.8495, 0.9644], ["O", 0.8394, 0.286, 0.7406], ["Si", 0.4519, 0.5209, 0.7832], ["Si", 0.8084, 0.5519, 0.7143], ["O", 0.4611, 0.1037, 0.6865], ["O", 0.8378, 0.6958, 0.6354], ["O", 0.9866, 0.9803, 0.6359], ["Zr", 0.9011, 0.974, 0.7718], ["Si", 0.4802, 0.1464, 0.6518], ["O", 0.8386, 0.1548, 0.6366], ["Si", 0.8272, 0.8487, 0.7158], ["O", 0.8246, 0.6766, 0.9638], ["Si", 0.87, 0.4532, 0.8095], ["N", 0.4859, 0.6827, 0.6908], ["Si", 0.5021, 0.68, 0.6534], ["Si", 0.919, 0.8343, 0.657], ["O", 0.4002, 0.3202, 0.9227], ["Si", 0.7215, 0.8854, 0.9005], ["Zr", 0.3687, 0.5285, 0.9404], ["O", 0.4859, 0.4996, 0.7497], ["O", 0.4719, 0.6757, 0.7945], ["Zr", 0.1152, 0.6911, 0.6665], ["O", 0.3316, 0.1304, 0.9644], ["O", 0.0196, 0.5215, 0.6384], ["O", 0.0094, 0.1828, 0.7798], ["O", 0.0186, 0.4787, 0.7953], ["N", 0.1333, 0.4345, 0.741], ["O", 0.9213, 0.3867, 0.9133], ["N", 0.1477, 0.1344, 0.6855], ["Si", 0.0487, 0.4244, 0.938], ["O", 0.2114, 0.5235, 0.8549], ["O", 0.3525, 0.6675, 0.6378], ["Zr", 0.3611, 0.4804, 0.7161], ["O", 0.5598, 0.162, 0.7543], ["O", 0.358, 0.1685, 0.8746], ["O", 0.6376, 0.8213, 0.6366], ["O", 0.4196, 0.5658, 0.897], ["O", 0.828, 0.8773, 0.68], ["O", 0.2751, 0.4151, 0.7872], ["Zr", 0.8778, 0.5019, 0.8837], ["Si", 0.1902, 0.9028, 0.762], ["N", 0.9751, 0.995, 0.7303], ["O", 0.3603, 0.6788, 0.9645], ["O", 0.286, 0.8122, 0.6915], ["O", 0.1856, 0.5167, 0.9142], ["O", 0.9717, 0.0037, 0.965], ["N", 0.7654, 0.8108, 0.8102], ["O", 0.5121, 0.5061, 0.9654], ["O", 0.3282, 0.8022, 0.8683], ["O", 0.4985, 0.0203, 0.6358], ["O", 0.0807, 0.9431, 0.779], ["Si", 0.2752, 0.2472, 0.6616], ["O", 0.5644, 0.5032, 0.8049], ["Si", 0.6039, 0.8351, 0.8058], ["Si", 0.5656, 0.346, 0.9317], ["Si", 0.5244, 0.7887, 0.7226], ["O", 0.9825, 0.3096, 0.6921], ["O", 0.4878, 0.9358, 0.7279], ["O", 0.1794, 0.8282, 0.634], ["O", 0.5667, 0.8723, 0.8964], ["Si", 0.8343, 0.0188, 0.9539], ["N", 0.3301, 0.973, 0.9131], ["Si", 0.7264, 0.6245, 0.8147], ["N", 0.1702, 0.3018, 0.6411], ["O", 0.3806, 0.6735, 0.7414], ["O", 0.7614, 0.6516, 0.8504], ["O", 0.8367, 0.4121, 0.8441]]}, "structure_after_r2scan": {"lattice_angstrom": [[9.228, 5.328, 0.0], [-9.228, 5.328, 0.0], [0.0, 0.0, 45.595]], "sites_fractional": [["Si", 0.0021, 0.4988, 0.6025], ["Si", 0.1703, 0.8305, 0.5989], ["Si", 0.9977, 0.9929, 0.5993], ["Si", 0.1674, 0.326, 0.6037], ["Si", 0.3341, 0.6631, 0.6011], ["Si", 0.3299, 0.1611, 0.6007], ["Si", 0.5045, 0.5025, 0.6013], ["Si", 0.662, 0.8302, 0.6007], ["Si", 0.4996, 0.9993, 0.5997], ["Si", 0.6595, 0.3304, 0.6041], ["Si", 0.8333, 0.668, 0.5995], ["Si", 0.8331, 0.1636, 0.6013], ["C", 0.1678, 0.6622, 0.5869], ["C", 0.3341, 0.9989, 0.586], ["C", 0.1641, 0.1614, 0.5874], ["C", 0.3331, 0.4958, 0.5884], ["C", 0.4979, 0.832, 0.587], ["C", 0.498, 0.3324, 0.5877], ["C", 0.6675, 0.6676, 0.5862], ["C", 0.831, 0.9958, 0.5874], ["C", 0.6678, 0.1682, 0.5881], ["C", 0.8309, 0.4968, 0.5896], ["C", 0.0019, 0.8304, 0.5861], ["C", 0.002, 0.3316, 0.5888], ["Si", 0.1671, 0.6653, 0.5457], ["Si", 0.3335, 0.0, 0.5453], ["Si", 0.1664, 0.1661, 0.5459], ["Si", 0.3327, 0.4986, 0.5465], ["Si", 0.4993, 0.833, 0.5457], ["Si", 0.4999, 0.3335, 0.5463], ["Si", 0.6666, 0.6669, 0.5454], ["Si", 0.8325, 0.9989, 0.5458], ["Si", 0.6672, 0.168, 0.5463], ["Si", 0.8321, 0.4984, 0.5467], ["Si", 0.0004, 0.833, 0.5452], ["Si", 0.001, 0.3334, 0.5467], ["C", 0.1667, 0.5, 0.5321], ["C", 0.3333, 0.8333, 0.5321], ["C", 0.1667, 1.0, 0.5321], ["C", 0.3333, 0.3333, 0.5321], ["C", 0.5, 0.6667, 0.5321], ["C", 0.5, 0.1667, 0.5321], ["C", 0.6667, 0.5, 0.5321], ["C", 0.8333, 0.8333, 0.5321], ["C", 0.6667, 1.0, 0.5321], ["C", 0.8333, 0.3333, 0.5321], ["C", 0.0, 0.6667, 0.5321], ["C", 0.0, 0.1667, 0.5321], ["Si", 0.1667, 0.5, 0.4906], ["Si", 0.3333, 0.8333, 0.4906], ["Si", 0.1667, 1.0, 0.4906], ["Si", 0.3333, 0.3333, 0.4906], ["Si", 0.5, 0.6667, 0.4906], ["Si", 0.5, 0.1667, 0.4906], ["Si", 0.6667, 0.5, 0.4906], ["Si", 0.8333, 0.8333, 0.4906], ["Si", 0.6667, 1.0, 0.4906], ["Si", 0.8333, 0.3333, 0.4906], ["Si", 0.0, 0.6667, 0.4906], ["Si", 0.0, 0.1667, 0.4906], ["C", 0.1667, 0.6667, 0.4768], ["C", 0.3333, 0.0, 0.4768], ["C", 0.1667, 0.1667, 0.4768], ["C", 0.3333, 0.5, 0.4768], ["C", 0.5, 0.8333, 0.4768], ["C", 0.5, 0.3333, 0.4768], ["C", 0.6667, 0.6667, 0.4768], ["C", 0.8333, 0.0, 0.4768], ["C", 0.6667, 0.1667, 0.4768], ["C", 0.8333, 0.5, 0.4768], ["C", 0.0, 0.8333, 0.4768], ["C", 0.0, 0.3333, 0.4768], ["Si", 0.1667, 0.6667, 0.4354], ["Si", 0.3333, 0.0, 0.4354], ["Si", 0.1667, 0.1667, 0.4354], ["Si", 0.3333, 0.5, 0.4354], ["Si", 0.5, 0.8333, 0.4354], ["Si", 0.5, 0.3333, 0.4354], ["Si", 0.6667, 0.6667, 0.4354], ["Si", 0.8333, 0.0, 0.4354], ["Si", 0.6667, 0.1667, 0.4354], ["Si", 0.8333, 0.5, 0.4354], ["Si", 0.0, 0.8333, 0.4354], ["Si", 0.0, 0.3333, 0.4354], ["C", 1.0, 0.5, 0.4217], ["C", 0.1667, 0.8333, 0.4217], ["C", 0.0, 0.0, 0.4217], ["C", 0.1667, 0.3333, 0.4217], ["C", 0.3333, 0.6667, 0.4217], ["C", 0.3333, 0.1667, 0.4217], ["C", 0.5, 0.5, 0.4217], ["C", 0.6667, 0.8333, 0.4217], ["C", 0.5, 1.0, 0.4217], ["C", 0.6667, 0.3333, 0.4217], ["C", 0.8333, 0.6667, 0.4217], ["C", 0.8333, 0.1667, 0.4217], ["Si", 1.0, 0.5, 0.3801], ["Si", 0.1667, 0.8333, 0.3801], ["Si", 0.0, 0.0, 0.3801], ["Si", 0.1667, 0.3333, 0.3801], ["Si", 0.3333, 0.6667, 0.3801], ["Si", 0.3333, 0.1667, 0.3801], ["Si", 0.5, 0.5, 0.3801], ["Si", 0.6667, 0.8333, 0.3801], ["Si", 0.5, 1.0, 0.3801], ["Si", 0.6667, 0.3333, 0.3801], ["Si", 0.8333, 0.6667, 0.3801], ["Si", 0.8333, 0.1667, 0.3801], ["C", 0.1667, 0.6667, 0.3663], ["C", 0.3333, 0.0, 0.3663], ["C", 0.1667, 0.1667, 0.3663], ["C", 0.3333, 0.5, 0.3663], ["C", 0.5, 0.8333, 0.3663], ["C", 0.5, 0.3333, 0.3663], ["C", 0.6667, 0.6667, 0.3663], ["C", 0.8333, 0.0, 0.3663], ["C", 0.6667, 0.1667, 0.3663], ["C", 0.8333, 0.5, 0.3663], ["C", 0.0, 0.8333, 0.3663], ["C", 0.0, 0.3333, 0.3663], ["H", 0.1667, 0.6667, 0.3428], ["H", 0.3333, 0.0, 0.3428], ["H", 0.1667, 0.1667, 0.3428], ["H", 0.3333, 0.5, 0.3428], ["H", 0.5, 0.8333, 0.3428], ["H", 0.5, 0.3333, 0.3428], ["H", 0.6667, 0.6667, 0.3428], ["H", 0.8333, 0.0, 0.3428], ["H", 0.6667, 0.1667, 0.3428], ["H", 0.8333, 0.5, 0.3428], ["H", 0.0, 0.8333, 0.3428], ["H", 0.0, 0.3333, 0.3428], ["Si", 0.0014, 0.5021, 0.9991], ["Si", 0.1691, 0.8349, 0.0001], ["Si", 0.9981, 0.0024, 0.0003], ["Si", 0.1622, 0.3374, 0.9969], ["Si", 0.3382, 0.6707, 0.9999], ["Si", 0.3315, 0.1612, 0.9998], ["Si", 0.5024, 0.5009, 0.0013], ["Si", 0.6685, 0.84, 0.0015], ["Si", 0.4981, 1.0, 0.001], ["Si", 0.6603, 0.3336, 0.9988], ["Si", 0.8326, 0.6697, 0.9995], ["Si", 0.8336, 0.1704, 0.0022], ["C", 0.1677, 0.6676, 0.013], ["C", 0.3323, 0.999, 0.0154], ["C", 0.1669, 0.1701, 0.0116], ["C", 0.3328, 0.4999, 0.013], ["C", 0.5011, 0.836, 0.0145], ["C", 0.4967, 0.3314, 0.0139], ["C", 0.6679, 0.6704, 0.0138], ["C", 0.8346, 0.0038, 0.0158], ["C", 0.6653, 0.1696, 0.0131], ["C", 0.8318, 0.5008, 0.0119], ["C", 0.0007, 0.835, 0.0127], ["C", 0.9999, 0.3369, 0.0139], ["Si", 0.167, 0.6668, 0.0548], ["Si", 0.333, 0.9996, 0.0558], ["Si", 0.1669, 0.1679, 0.0543], ["Si", 0.3325, 0.4992, 0.0547], ["Si", 0.4999, 0.8336, 0.0555], ["Si", 0.499, 0.3323, 0.0552], ["Si", 0.667, 0.6676, 0.0553], ["Si", 0.8337, 0.0006, 0.0561], ["Si", 0.6661, 0.1674, 0.055], ["Si", 0.8329, 0.4997, 0.0544], ["Si", 0.0002, 0.8337, 0.0548], ["Si", 0.0007, 0.3342, 0.0551], ["C", 0.1667, 0.5, 0.0689], ["C", 0.3333, 0.8333, 0.0689], ["C", 0.1667, 1.0, 0.0689], ["C", 0.3333, 0.3333, 0.0689], ["C", 0.5, 0.6667, 0.0689], ["C", 0.5, 0.1667, 0.0689], ["C", 0.6667, 0.5, 0.0689], ["C", 0.8333, 0.8333, 0.0689], ["C", 0.6667, 1.0, 0.0689], ["C", 0.8333, 0.3333, 0.0689], ["C", 0.0, 0.6667, 0.0689], ["C", 0.0, 0.1667, 0.0689], ["Si", 0.1667, 0.5, 0.1104], ["Si", 0.3333, 0.8333, 0.1104], ["Si", 0.1667, 1.0, 0.1104], ["Si", 0.3333, 0.3333, 0.1104], ["Si", 0.5, 0.6667, 0.1104], ["Si", 0.5, 0.1667, 0.1104], ["Si", 0.6667, 0.5, 0.1104], ["Si", 0.8333, 0.8333, 0.1104], ["Si", 0.6667, 1.0, 0.1104], ["Si", 0.8333, 0.3333, 0.1104], ["Si", 0.0, 0.6667, 0.1104], ["Si", 0.0, 0.1667, 0.1104], ["C", 0.1667, 0.6667, 0.1243], ["C", 0.3333, 0.0, 0.1243], ["C", 0.1667, 0.1667, 0.1243], ["C", 0.3333, 0.5, 0.1243], ["C", 0.5, 0.8333, 0.1243], ["C", 0.5, 0.3333, 0.1243], ["C", 0.6667, 0.6667, 0.1243], ["C", 0.8333, 0.0, 0.1243], ["C", 0.6667, 0.1667, 0.1243], ["C", 0.8333, 0.5, 0.1243], ["C", 0.0, 0.8333, 0.1243], ["C", 0.0, 0.3333, 0.1243], ["Si", 0.1667, 0.6667, 0.1657], ["Si", 0.3333, 0.0, 0.1657], ["Si", 0.1667, 0.1667, 0.1657], ["Si", 0.3333, 0.5, 0.1657], ["Si", 0.5, 0.8333, 0.1657], ["Si", 0.5, 0.3333, 0.1657], ["Si", 0.6667, 0.6667, 0.1657], ["Si", 0.8333, 0.0, 0.1657], ["Si", 0.6667, 0.1667, 0.1657], ["Si", 0.8333, 0.5, 0.1657], ["Si", 0.0, 0.8333, 0.1657], ["Si", 0.0, 0.3333, 0.1657], ["C", 1.0, 0.5, 0.1794], ["C", 0.1667, 0.8333, 0.1794], ["C", 0.0, 0.0, 0.1794], ["C", 0.1667, 0.3333, 0.1794], ["C", 0.3333, 0.6667, 0.1794], ["C", 0.3333, 0.1667, 0.1794], ["C", 0.5, 0.5, 0.1794], ["C", 0.6667, 0.8333, 0.1794], ["C", 0.5, 1.0, 0.1794], ["C", 0.6667, 0.3333, 0.1794], ["C", 0.8333, 0.6667, 0.1794], ["C", 0.8333, 0.1667, 0.1794], ["Si", 1.0, 0.5, 0.2209], ["Si", 0.1667, 0.8333, 0.2209], ["Si", 0.0, 0.0, 0.2209], ["Si", 0.1667, 0.3333, 0.2209], ["Si", 0.3333, 0.6667, 0.2209], ["Si", 0.3333, 0.1667, 0.2209], ["Si", 0.5, 0.5, 0.2209], ["Si", 0.6667, 0.8333, 0.2209], ["Si", 0.5, 1.0, 0.2209], ["Si", 0.6667, 0.3333, 0.2209], ["Si", 0.8333, 0.6667, 0.2209], ["Si", 0.8333, 0.1667, 0.2209], ["C", 0.1667, 0.6667, 0.2347], ["C", 0.3333, 0.0, 0.2347], ["C", 0.1667, 0.1667, 0.2347], ["C", 0.3333, 0.5, 0.2347], ["C", 0.5, 0.8333, 0.2347], ["C", 0.5, 0.3333, 0.2347], ["C", 0.6667, 0.6667, 0.2347], ["C", 0.8333, 0.0, 0.2347], ["C", 0.6667, 0.1667, 0.2347], ["C", 0.8333, 0.5, 0.2347], ["C", 0.0, 0.8333, 0.2347], ["C", 0.0, 0.3333, 0.2347], ["H", 0.1667, 0.6667, 0.2582], ["H", 0.3333, 0.0, 0.2582], ["H", 0.1667, 0.1667, 0.2582], ["H", 0.3333, 0.5, 0.2582], ["H", 0.5, 0.8333, 0.2582], ["H", 0.5, 0.3333, 0.2582], ["H", 0.6667, 0.6667, 0.2582], ["H", 0.8333, 0.0, 0.2582], ["H", 0.6667, 0.1667, 0.2582], ["H", 0.8333, 0.5, 0.2582], ["H", 0.0, 0.8333, 0.2582], ["H", 0.0, 0.3333, 0.2582], ["O", 0.0081, 0.502, 0.963], ["Si", 0.3369, 0.9862, 0.9499], ["O", 0.2344, 0.7004, 0.8154], ["O", 0.8477, 0.6959, 0.7256], ["N", 0.3315, 0.1486, 0.6387], ["O", 0.7136, 0.5135, 0.6852], ["O", 0.7368, 0.3111, 0.7922], ["O", 0.6886, 0.8728, 0.966], ["O", 0.5492, 0.0609, 0.8665], ["O", 0.0259, 0.8854, 0.8517], ["O", 0.3473, 0.9106, 0.7759], ["N", 0.1569, 0.3619, 0.9588], ["Si", 0.4691, 0.1068, 0.891], ["Si", 0.8041, 0.6681, 0.9293], ["Zr", 0.1319, 0.863, 0.888], ["N", 0.064, 0.6474, 0.8687], ["O", 0.8275, 0.0258, 0.9185], ["O", 0.7057, 0.4997, 0.9175], ["Si", 0.1533, 0.0755, 0.72], ["Si", 0.5169, 0.9844, 0.7649], ["O", 0.85, 0.5811, 0.803], ["Si", 0.1474, 0.2944, 0.7635], ["N", 0.6176, 0.3142, 0.6428], ["Zr", 0.2077, 0.614, 0.7759], ["O", 0.4805, 0.9952, 0.9653], ["O", 0.7208, 0.7479, 0.9175], ["Si", 0.205, 0.6632, 0.8494], ["Si", 0.2784, 0.2042, 0.897], ["Si", 0.5759, 0.4336, 0.6627], ["N", 0.632, 0.9532, 0.7834], ["Zr", 0.98, 0.1547, 0.6654], ["O", 0.5995, 0.2377, 0.9093], ["Si", 0.9766, 0.3762, 0.7219], ["O", 0.1402, 0.0502, 0.9047], ["O", 0.9501, 0.7173, 0.9105], ["O", 0.1172, 0.711, 0.756], ["O", 0.9512, 0.5132, 0.7091], ["O", 0.6355, 0.3297, 0.963], ["O", 0.0146, 0.7856, 0.6784], ["Si", 0.3664, 0.9547, 0.7074], ["O", 0.2203, 0.306, 0.8831], ["N", 0.4178, 0.3588, 0.6837], ["N", 0.2479, 0.9838, 0.7286], ["N", 0.6917, 0.8301, 0.7347], ["Si", 0.5041, 0.8922, 0.866], ["O", 0.8024, 0.9039, 0.8681], ["O", 0.713, 0.4229, 0.7403], ["O", 0.2244, 0.2301, 0.7407], ["N", 0.5268, 0.5308, 0.6392], ["O", 0.5553, 0.837, 0.8385], ["Si", 0.7128, 0.2906, 0.7576], ["Si", 0.8566, 0.8212, 0.8471], ["O", 0.8403, 0.1619, 0.9661], ["Si", 0.2688, 0.4756, 0.8852], ["O", 0.1898, 0.8486, 0.964], ["O", 0.8369, 0.27, 0.7415], ["Si", 0.4537, 0.5057, 0.7837], ["Si", 0.8068, 0.5367, 0.7148], ["O", 0.4616, 0.0943, 0.6866], ["O", 0.8378, 0.6884, 0.6354], ["O", 0.9848, 0.9719, 0.6361], ["Zr", 0.9066, 0.9573, 0.7723], ["Si", 0.4797, 0.1393, 0.6519], ["O", 0.8394, 0.1522, 0.6366], ["Si", 0.827, 0.8338, 0.7161], ["O", 0.8308, 0.6752, 0.9637], ["Si", 0.8709, 0.4391, 0.81], ["N", 0.483, 0.6677, 0.6906], ["Si", 0.5012, 0.6714, 0.6533], ["Si", 0.9198, 0.8253, 0.6572], ["O", 0.4092, 0.3133, 0.922], ["Si", 0.7275, 0.882, 0.8997], ["Zr", 0.3689, 0.523, 0.9417], ["O", 0.4888, 0.4868, 0.7501], ["O", 0.4737, 0.6608, 0.7945], ["Zr", 0.1173, 0.6839, 0.6659], ["O", 0.3326, 0.1288, 0.9644], ["O", 0.0189, 0.5152, 0.6381], ["O", 0.0127, 0.1658, 0.7805], ["O", 0.0186, 0.464, 0.7954], ["N", 0.1317, 0.4178, 0.7415], ["O", 0.9245, 0.3771, 0.9136], ["N", 0.1467, 0.1255, 0.6856], ["Si", 0.052, 0.4176, 0.9383], ["O", 0.2367, 0.5298, 0.8552], ["O", 0.3522, 0.661, 0.6377], ["Zr", 0.3617, 0.4645, 0.7166], ["O", 0.5579, 0.1465, 0.7551], ["O", 0.3763, 0.1699, 0.8736], ["O", 0.636, 0.8141, 0.6367], ["O", 0.4287, 0.5621, 0.8989], ["O", 0.8267, 0.8637, 0.6803], ["O", 0.277, 0.3998, 0.7872], ["Zr", 0.8792, 0.49, 0.884], ["Si", 0.1902, 0.8852, 0.7613], ["N", 0.976, 0.9803, 0.7304], ["O", 0.3602, 0.6759, 0.9644], ["O", 0.2904, 0.8023, 0.6907], ["O", 0.188, 0.5056, 0.9138], ["O", 0.9728, 0.004, 0.9646], ["N", 0.7651, 0.7951, 0.8109], ["O", 0.5143, 0.5028, 0.9654], ["O", 0.3284, 0.8106, 0.8667], ["O", 0.4982, 0.0147, 0.6355], ["O", 0.0821, 0.925, 0.779], ["Si", 0.2734, 0.2381, 0.6616], ["O", 0.565, 0.4884, 0.8059], ["Si", 0.6038, 0.8204, 0.8059], ["Si", 0.5752, 0.3441, 0.9313], ["Si", 0.5235, 0.7736, 0.7223], ["O", 0.9775, 0.2929, 0.693], ["O", 0.4895, 0.9229, 0.7275], ["O", 0.1779, 0.8234, 0.6341], ["O", 0.5686, 0.86, 0.8953], ["Si", 0.834, 0.0162, 0.9533], ["N", 0.3433, 0.9755, 0.9132], ["Si", 0.7269, 0.6102, 0.8157], ["N", 0.1677, 0.2927, 0.6413], ["O", 0.38, 0.6582, 0.7413], ["O", 0.764, 0.6396, 0.8515], ["O", 0.8388, 0.3983, 0.8447]]}, "definitions": "The barrier for holes is the channel's valence edge less the insulator's, and that for electrons is the insulator's conduction edge less the channel's. By our own rule, the glass's valence edge passes over one filled level for every 20 anions, which in oxides usually puts it 0.2 to 0.7 eV under the highest, and with nitrogen can put it further. Its conduction edge passes over up to as many empty levels that are spread over fewer than ten atoms.", "run_times": ["r²SCAN and HSE06 on the channel's crystal (8 atoms): 8 s on 16 vCPUs (Intel Xeon).", "melt, quench and vibrations of the glass with PET-MAD, 6 runs (113 atoms): 1,919 to 2,531 s each on 4 vCPUs (AMD EPYC).", "r²SCAN relaxation of the glass in the DFT code, 6 runs (113 atoms): 293 to 877 s each on 16 vCPUs (Intel Xeon).", "levels of the glass in the DFT code, once with HSE06 and twice with dielectric-dependent PBE0, 6 runs (113 atoms): 265 to 465 s each on 16 vCPUs (Intel Xeon).", "melt and quench of the insulator on the channel with PET-MAD, 10 runs (289 atoms): 827 to 1,871 s each on 16 vCPUs (AMD EPYC, Intel Xeon).", "r²SCAN relaxation of the stack in the DFT code, 10 runs (385 atoms): 157 to 227 s each on 16 vCPUs (AMD EPYC, Intel Xeon)."]}